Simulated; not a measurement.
{"formula": "Ra2TaMoO6", "space_group": "Fm-3m", "property": "magnetocrystalline anisotropy and orbital moments", "method": {"name": "r²SCAN with spin–orbit coupling, in the projected form, by second variation", "program": "dft", "known_error": "On insulators with first-row d³ or high-spin d⁵ ions in our tests, it missed the measured anisotropy by up to 0.35 meV per magnetic atom. On eight of those in the DFT code, second variation missed by up to 0.13 meV, which was half of that crystal's measured value, and gave the wrong sign for one with a tiny anisotropy. r²SCAN has no unique form for spins that can tilt. On 60 random magnets with small cells, in the DFT code but with older PAW data and coarser k-meshes, the spin–orbit part in its multicollinear form, which we trust less, differed from the projected form's by a median of 21%, and had the other sign for 6. In the projected form, second variation came within 10% of self-consistent runs for 56 of the 58 of those that had both."}, "notes": ["These values belong to the calculated collinear order, which may well not be the real one, and another order would have others.", "Spin–orbit coupling is added to the collinear state by second variation. In r²SCAN the spin moments within atomic spheres are Mo ±1.63 μB. This calculation leaves out the U, so its moments and gap differ from the ground state's. Without spin–orbit coupling, and on a rough k-mesh, the gap is about 0.8 eV.", "With so heavy an element, second variation can be a third off a self-consistent result.", "With 4d and 5d ions we have set three insulators against measurements, whose sizes are uncertain by a factor of two or three. For SrRu₂O₆ and NaOsO₃ r²SCAN gave the measured easy axis, but a smaller size, by up to about five times, or fifteen with canting left out. For (NH₄)₂ReF₆, with rubidium standing in for its ammonium, it gave about twice the size that a powder's susceptibility suggests, and the other sign.", "The anisotropy is for 0 K, and includes the dipolar energy. We haven't tested the orbital moments against measurements.", "The remaining notes are on the crystal's structure and ground state.", "Nearly all the compounds of Ra from which the hull is built are copies of like elements' compounds, so a missing competing phase is likelier than usual.", "The gap in r²SCAN+U may be too narrow, but a U on Mo or W can also open a gap in a crystal that is really a metal.", "r²SCAN+U can choose the wrong magnetic order, or give one to a crystal that really has none."], "caution": "Some of these results are doubtful; see the notes after them.", "values": {"anisotropy_constant_MJ_per_m3": 0.13, "anisotropy_energy_meV_per_magnetic_atom": 0.11, "easy_axis": "c", "direction_is_clear_of_the_known_error": false, "orbital_moments_μB": {"spins along c": {"Ta": -0.009, "Mo": -0.067}, "spins along a": {"Ta": -0.001, "Mo": -0.065}}}, "structure": {"cell": {"a": 8.325}, "sites": [["Ra", "8c", 0.25, 0.25, 0.25], ["Ta", "4a", 0, 0, 0], ["Mo", "4b", 0.5, 0.5, 0.5], ["O", "24e", 0.241, 0, 0]], "relaxed_in": "r²SCAN+U (U = 2.7 eV on Mo)", "starting_structure": "a guess, made by putting other elements into another crystal's structure, with its cell estimated from like compounds, by learned potentials and a fit to DFT's volumes"}, "ground_state": {"method": "r²SCAN+U", "program": "dft", "energy_above_hull_meV_per_atom": 0, "magnetic_order": "antiferromagnetic"}, "notes_on_the_results": {"notes": ["In the calculated order, spins are opposed in 2/3 of the Mo–Mo pairs at 5.89 Å and in none at 8.33 Å. The real crystal's pattern can be another.", "The easy axis comes out as c. Spins at right angles to it, along a, cost 0.114 meV per magnetic atom more, so K = 0.127 MJ/m³. In our tests on insulators semilocal functionals have missed by as much as this K, so which direction is easiest is in some doubt. The order has less symmetry than the crystal, and this is for the domain whose spins are reversed by the shortest step along [011] and kept by that along [110].", "In meV per magnetic atom, the energy along a less that along c is made of +0.125 from spin–orbit coupling in second variation and −0.011 from the dipolar fields between the atoms (without a sample's shape). Half the change in each element's spin–orbit energy is Ra +0.009, Ta +0.016, Mo +0.115, O −0.002. That splits what two elements cause together equally between them, and would add up to the first part if second order were exact.", "Orbital moments are means over a site's atoms, projected on orthogonalised (Löwdin) atomic orbitals, in second variation, and positive where parallel to the atom's spin.", "The dipolar part is summed over the spin density of the run without spin–orbit coupling. It leaves out each atom's field on itself, taking an atom to be all the points that lie nearest to it.", "In its projected form, r²SCAN sees the spin density only along the direction that is being tested, so a tilt of the spins away from that direction has no exchange field.", "The finest k-mesh has 512 points, with a smearing of 0.05 eV. The directions are compared by their free energies at that smearing. The PAW data and the cutoff, of 594 eV, are the defaults of the DFT code.", "The remaining notes are on the crystal's structure and ground state.", "The lowest calculated mixture of competing phases rests on the fitted energy of Mo, with which that metal's compounds are usually off by 0.1 eV for each of its atoms, and seldom by over 0.3. Alloys and other metal-rich compounds of Mo are left out in r²SCAN+U, and one of them might lower the mixture."]}, "run_times": {"this_property": ["r²SCAN single point, 2 runs (20 atoms, spin-polarised): 29 s (32 k-points) and 34 s (64 k-points) on 4 vCPUs (Intel Xeon).", "NumPy and SciPy, dipolar sum over the spin density: 17 s on 4 vCPUs (Intel Xeon).", "r²SCAN single point with force-theorem magnetic anisotropy, continued from the converged state, 2 runs (20 atoms, 64 k-points, spin-polarised): 2.1 min and 7.0 min (512-point k-mesh for the non-self-consistent bands) on 4 vCPUs (Intel Xeon).", "Together these used 42 vCPU-minutes."]}}